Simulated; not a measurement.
{"formula": "Sr2Rh", "space_group": "Pnma", "property": "Bader charges", "method": {"name": "r²SCAN, with Bader's analysis of the density", "program": "our DFT code", "known_error": "In our tests on over 100 crystals, our DFT code's and VASP's mean charges of an element differed by 0.01 e in the median, and by about 0.3 e at most, in perchlorates, where our DFT code's match a calculation with all the electrons."}, "notes": ["Sites are numbered by element in the order of the structure's list, and are given only where an element's atoms differ by 0.05 e or more.", "A Bader charge is not an oxidation state: in a salt it's usually smaller, and in an alloy it also counts how the atoms share the space.", "Our own script averages the atoms' charges, and gives any maximum of the density on a bond between two like atoms of a non-metal or metalloid to those atoms.", "Electrons between the atoms, as in an electride, count as an atom's unless the density has a maximum there."], "values": {"mean_charges_e": {"Sr": 1.13, "Rh": -2.26}, "charges_of_unlike_sites_e": {"Sr1": 1.16, "Sr2": 1.1}, "mean_basin_volumes_Å3": {"Sr": 22.6, "Rh": 45.0}}, "structure": {"cell": {"a": 7.926, "b": 4.822, "c": 9.439}, "sites": [["Sr", "4c", 0.0227, 0.25, 0.1681], ["Sr", "4c", 0.1496, 0.25, 0.572], ["Rh", "4c", 0.251, 0.25, 0.8889]], "relaxed_in": "r²SCAN", "starting_structure": "a calculated one from the Alexandria database"}, "ground_state": {"method": "r²SCAN", "program": "our DFT code", "energy_above_hull_meV_per_atom": 64, "magnetic_order": "none"}, "run_times": {"this_property": ["Our DFT code, r²SCAN single point with Bader charges (12 atoms, 240 k-points): 17 s on 16 vCPUs (Intel Xeon)."]}}